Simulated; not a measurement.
{"formula": "LaBi", "space_group": "Fm-3m", "property": "surface energy and work function", "of": {"face": "(1 1 0)", "termination": "LaBi, with LaBi at 2.34 Å beneath it as cut"}, "method": {"name": "r²SCAN+rVV10 on a slab", "program": "dft", "known_error": "In our r²SCAN tests, work functions were 0.2 eV too low on average and up to 0.7 (37 faces of 16 crystals), and five elements' mean surface energies within 21% of measurement; compounds' are untested."}, "notes": ["The surface stress is rough: in our test on one face of a metal, it went from 0.8 to 1.9 N/m with the mesh and the thickness.", "The cut breaks 12.9 La–Bi (3.31 Å) bonds per nm², for the two new faces together.", "The slab is bare and stoichiometric. A learned potential (PET-OMat) chose its cut and starting positions, from which r²SCAN+rVV10 relaxed it. A reconstruction may have been missed, and no other thickness was tried.", "The values leave out spin–orbit coupling."], "structure": {"cell": {"a": 6.626}, "sites": [["La", "4a", 0, 0, 0], ["Bi", "4b", 0.5, 0.5, 0.5]], "relaxed_in": "r²SCAN+rVV10", "starting_structure": "a calculated one from the Materials Project", "slab": {"atoms": 14, "thickness_A": 16.4, "surface_cell": {"a": 4.68, "b": 6.63, "gamma": 90.0}}}, "values": {"surface_energy_J_per_m2": 1.1, "work_function_eV": 3.58, "tensile_surface_stress_averaged_over_directions_N_per_m": 0.8, "outer_atoms_move_out_from_slab_middle_A": {"La": -0.18, "Bi": 0.08}}, "ground_state": {"method": "r²SCAN+rVV10", "program": "dft", "energy_above_hull_meV_per_atom": 0, "magnetic_order": "none"}, "notes_on_the_results": {"notes": ["Another cut of this face gives 0.93 J/m².", "The remaining notes are on the crystal's structure and ground state.", "Spin–orbit coupling takes the ground state's density of states at the Fermi level from 0.08 to 0.16 per eV per atom."]}, "run_times": {"this_property": ["The learned potential PET-OMat, first guess at the structure, which DFT may not use (2 atoms): 8 s on 4 vCPUs (AMD EPYC).", "The learned potential PET-OMat, screening and relaxations of candidate slabs, 3 runs (at most 112 atoms): from 23 s to 34 s (both of those: 1 face) on 16 vCPUs, summing to 85 s.", "r²SCAN+rVV10 relaxation in a fixed cell, 5 runs (cell with vacuum): from 12 s (10 atoms, 64 k-points, 4 steps) to 51 s (28 atoms, 24 k-points, 4 steps) on 16 vCPUs (AMD EPYC), summing to 2.4 min.", "r²SCAN+rVV10 single point, 5 runs: from 33 s (2 atoms, 2,880 k-points) to 79 s (4 atoms, 1,512 k-points) on 4 vCPUs (AMD EPYC), summing to 4.1 min.", "r²SCAN+rVV10 single point, 4 runs (cell with vacuum): from 21 s (14 atoms, 108 k-points) to 58 s (28 atoms, 54 k-points) on 16 vCPUs (AMD EPYC), summing to 2.2 min.", "r²SCAN+rVV10 single point with band energies, 2 runs (cell with vacuum): 41 s (16 atoms, 84 k-points, bands at 22 k-points) and 78 s (28 atoms, 54 k-points, bands at 14 k-points) on 16 vCPUs (AMD EPYC).", "Together these used 2.4 vCPU-hours.", "These runs were for 5 cuts of its faces together."]}}